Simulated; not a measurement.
{"formula": "PtIn2", "space_group": "C2/m", "property": "relaxed structure and formation energy", "method": {"name": "r²SCAN", "program": "our DFT code", "known_error": "On alloys and other crystals with few anions or none in our tests, it missed measured formation enthalpies by 0.05 eV per atom and volumes by 1.5% on average. Its competing phases and elements may have used any of our builds. Put on one zero, their energies agreed within 0.13 meV per atom in nine of ten, but about one magnetic run in fifty ended in another state."}, "notes": ["A learned potential took the relaxation's first steps, and DFT finished it. No distortion of lower symmetry was looked for, except any that an order of spins or orbitals brings, so the crystal may be unstable against one.", "The values with spin–orbit coupling rest on a further run, with no atom moved. All the others leave it out. In our tests on six compounds, our DFT code and VASP differed by 0.01 eV per atom on average in the coupling's effect on the formation energy.", "The hull is built from a list of measured and predicted phases of these elements, in the same method. Most of those were relaxed by a learned potential and then loosely by DFT, which in a few left the potential's cell as it was.", "In our tests the cohesive energies of 22 transition metals missed by 0.4 eV per atom on average, and a compound carries its elements' errors in proportion.", "The states at the Fermi level are averaged over about 0.1 eV.", "A label such as In1 counts that element's sites, in the structure's order.", "The formation energy is relative to fcc Pt and tetragonal In."], "values": {"formation_energy_eV_per_atom": -0.503, "energy_above_hull_meV_per_atom": 105, "cohesive_energy_eV_per_atom": 4.0, "band_gap_eV": 0.0, "states_at_fermi_level_per_eV_per_atom": 0.33, "unenhanced_sommerfeld_coefficient_mJ_per_K2_per_mol_of_atoms": 0.77, "density_g_per_cm3": 11.25, "volume_Å3_per_atom": 20.9, "magnetic_order": "none", "formation_energy_with_spin_orbit_eV_per_atom": -0.481, "band_gap_with_spin_orbit_eV": 0.0, "states_at_fermi_level_with_spin_orbit_per_eV_per_atom": 0.33, "dimensions_of_bonding": 3, "is_polar": false, "nearest_neighbours_Å": {"Pt–In": 2.74}, "neighbours": {"Pt": "8 In at 2.74 to 2.87 Å and 1 Pt at 2.89 Å", "In1": "3 Pt (2 at 2.74 and 1 at 2.87 Å) and 5 In (1 at 2.82, 2 at 3.05 and 2 at 3.35 Å)", "In2": "5 Pt (1 at 2.79 and 4 at 2.86 Å) and 5 In (1 at 3.14, 2 at 3.33 and 2 at 3.35 Å)"}, "lowest_mixture_of_other_formulas": [{"formula": "Pt3In7", "space_group": "Im-3m", "share_of_atoms": 0.667, "formation_energy_eV_per_atom": -0.535, "structure_is_from": "the Materials Project"}, {"formula": "Pt2In3", "space_group": "P-3m1", "share_of_atoms": 0.333, "formation_energy_eV_per_atom": -0.601, "structure_is_from": "the Materials Project"}], "energy_above_that_mixture_meV_per_atom": 55}, "measured": ["Measured on PtIn2 (damiaoite, Fm-3m): density 10.94 g/cm³ (given as specific gravity).", "Measured on In2Pt (Fm-3m): volume 21.37 Å³/atom (diffraction).", "Measured on In2Pt (Fm-3m): volume 21.48 Å³/atom (diffraction)."], "structure": {"cell": {"a": 9.71, "b": 3.82, "c": 7.64, "beta": 117.76}, "sites": [["Pt", "4i", 0.1443, 0, 0.182], ["In", "4i", 0.1619, 0, 0.5677], ["In", "4i", 0.4067, 0, 0.1216]], "relaxed_in": "r²SCAN", "before_relaxation": {"source": "a calculated one from the Alexandria database", "space_group": "C2/m", "cell": {"a": 9.873, "b": 3.834, "c": 7.737, "beta": 118.47}, "sites": [["Pt", "4i", 0.1448, 0, 0.1813], ["In", "4i", 0.1607, 0, 0.565], ["In", "4i", 0.4074, 0, 0.1243]]}}, "notes_on_the_results": {"notes": ["The crystal lies 105 meV per atom above another structure of this formula, a measured one (COD 9009697) in space group Fm-3m. That structure has a formation energy of −0.608 eV per atom and 21.9 Å³ per atom, and is listed with 3 atoms in its primitive cell. On its own mesh of k-points, that structure's gap is zero in r²SCAN.", "No lower state came from starting with parallel spins."]}, "run_times": {"relaxation_and_ground_state": ["The learned potential PET-MAD, first guess at the structure, which DFT may not use (6 atoms): 13 s on 4 vCPUs (Intel Xeon).", "Our DFT code, r²SCAN single point, 5 runs (6 atoms): from 9 s (288 k-points, light settings) to 23 s (800 k-points) on 4 vCPUs (Intel Xeon), summing to 80 s.", "Our DFT code, r²SCAN relaxation, 2 runs (6 atoms): 6 s (375 k-points, 5 steps) and 13 s (800 k-points, 4 steps) on 16 vCPUs (AMD EPYC).", "Our DFT code, r²SCAN single point with band energies (6 atoms, 384 k-points, bands at 482 k-points): 7 s on 16 vCPUs (AMD EPYC).", "Our DFT code, r²SCAN single point with density of states (6 atoms, 192 k-points, 1,536-point k-mesh for the density of states): 10 s on 16 vCPUs (Intel Xeon).", "Our DFT code, r²SCAN+SOC single point with density of states (6 atoms, 192 k-points, 1,536-point k-mesh for the density of states): 15 s on 16 vCPUs (AMD EPYC).", "Together these used 20 vCPU-minutes."]}}